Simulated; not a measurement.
{"material": "amorphous Sb₁₄Si₁₀Te₆₁Se₁₅", "nominal_atomic_percent": {"Sb": 14.0, "Se": 15.0, "Si": 10.0, "Te": 61.0}, "how_its_cells_were_made": "A learned potential (a NEP) cooled 6 melts of about 100 atoms (starting temperature 1200 K) at 0.7 K/ps, under 0.3 GPa, and another, PET-MAD, annealed them. VASP, in r²SCAN+rVV10 without spin, then relaxed each glass's atoms and volume at 0 K. The melts were cooled under a load, which was chosen to bring six trial glasses near their measured densities. So fast a quench leaves more disorder than a real glass has, and the composition may really crystallise or unmix.", "cell": "Number 3 of 6. One cell's values scatter about the glass's.", "atoms_in_the_cell": {"Sb": 14, "Se": 15, "Si": 10, "Te": 61}, "structure": {"method": "A learned potential's quench, last relaxed in r²SCAN+rVV10 by our DFT code.", "cubic_cell_side_angstrom": 15.09, "positions_angstrom": {"Sb": [[4.34, 12.9, 9.89], [11.92, 5.04, 4.91], [4.87, 10.81, 0.39], [9.52, 14.92, 4.0], [11.95, 7.59, 3.22], [12.45, 5.68, 13.77], [8.18, 6.38, 10.59], [5.95, 6.69, 0.16], [12.18, 1.08, 11.91], [3.38, 9.98, 6.93], [4.52, 2.14, 3.36], [14.23, 8.8, 11.85], [8.23, 9.53, 2.49], [1.46, 1.53, 0.9]], "Se": [[13.51, 5.82, 8.28], [4.9, 6.23, 8.26], [2.85, 9.54, 9.57], [4.44, 12.47, 13.44], [6.62, 8.55, 6.32], [0.99, 11.06, 6.9], [4.75, 2.64, 5.94], [2.81, 14.12, 1.23], [5.79, 3.08, 9.41], [7.68, 11.57, 0.17], [6.36, 0.11, 0.35], [1.43, 7.14, 7.11], [14.52, 5.05, 4.77], [13.96, 9.62, 9.38], [9.78, 14.38, 1.37]], "Si": [[6.83, 5.03, 8.75], [8.49, 12.14, 10.22], [0.91, 10.61, 9.11], [7.96, 9.08, 8.06], [4.07, 4.58, 9.63], [4.3, 14.38, 14.66], [7.03, 2.61, 5.8], [0.61, 5.96, 8.91], [7.68, 13.53, 1.27], [14.41, 6.71, 6.34]], "Te": [[10.47, 0.0, 8.07], [11.63, 9.99, 14.53], [12.55, 1.11, 3.75], [11.26, 2.46, 6.82], [13.95, 1.72, 7.27], [1.2, 5.86, 0.27], [14.46, 12.75, 2.17], [0.79, 2.02, 11.46], [0.94, 6.63, 11.31], [9.33, 1.95, 10.55], [8.81, 3.23, 14.48], [3.69, 0.39, 8.86], [1.59, 14.67, 7.33], [2.17, 9.45, 0.55], [11.47, 2.36, 14.5], [6.9, 13.62, 3.69], [0.88, 12.67, 10.63], [3.25, 11.51, 4.07], [4.04, 4.86, 2.76], [11.38, 3.47, 2.67], [13.22, 8.78, 5.52], [11.31, 10.41, 2.16], [7.99, 10.3, 11.84], [7.03, 10.87, 4.89], [3.81, 5.06, 12.09], [10.67, 13.61, 13.27], [7.74, 0.44, 6.85], [5.51, 8.32, 2.6], [13.64, 0.36, 1.25], [1.6, 2.14, 3.68], [13.61, 13.28, 4.74], [3.73, 1.11, 13.03], [6.78, 5.6, 3.17], [10.33, 6.04, 0.7], [8.25, 4.65, 6.72], [13.18, 12.17, 13.59], [10.37, 4.55, 11.02], [6.34, 9.02, 10.05], [3.91, 3.04, 0.11], [1.83, 3.69, 8.77], [14.19, 7.71, 14.98], [8.53, 7.87, 14.74], [1.07, 10.15, 3.02], [7.66, 2.75, 3.33], [2.32, 14.31, 4.64], [11.46, 7.58, 11.88], [8.93, 11.43, 7.86], [9.86, 7.52, 8.46], [6.96, 14.11, 10.4], [14.51, 3.84, 0.74], [4.93, 8.75, 13.53], [10.91, 12.6, 10.68], [5.02, 12.25, 7.24], [1.08, 11.0, 12.88], [14.65, 0.16, 13.22], [10.93, 12.61, 5.04], [8.01, 1.04, 12.94], [9.34, 7.56, 4.3], [13.2, 14.84, 9.05], [6.52, 4.77, 12.76], [13.53, 3.45, 11.01]]}}, "density": {"method": "The volume that VASP's r²SCAN+rVV10 gave after the learned potential's quench.", "known_error": "It was about 4% under the measured density in 32 chalcogenide glasses and films.", "g_per_cm3": 5.29}, "thermal_conductivity": {"method": "Calculated by the harmonic theory of Allen and Feldman, in r²SCAN+rVV10 without spin, by our plane-wave PAW DFT code. That relaxed the cell's atoms again at its volume, to 0.003 eV/Å, and found its force constants by perturbation theory, at 300 eV and Γ. They were interpolated to 4×4×4 wavevectors. The long-ranged forces of the Born charges are left out in this cell, where the filled and empty levels at that k-point, which may be a defect's, lie within 0.5 eV, and the levels there are smeared by 0.05 eV. A mode's diffusivity sums its couplings to the others by the heat flux, and we gave that sum's delta function a Gaussian's standard deviation of 0.29 meV, which is four spacings of the lower half of the modes. The modes have Bose–Einstein statistics, and the structure is frozen at every temperature. Anharmonicity, the long free paths of sound waves, any electrons' heat and a film's interfaces are left out.", "known_error": "It usually reads low, and it failed its check on changes. For about 35 chalcogenide glasses and films at room temperature, it gave a median of about 0.75 of the measured value, and 0.6 to 1.15 for eight in ten. Most bulk selenides read about 0.7, as did Ge₂Sb₂Te₅, the best-measured film, while one laboratory's films and two Te-rich glasses mostly read high. It followed the changes among bulk Ge–Ga–Se glasses, but among like tellurides it did worse than assuming none. Other temperatures are unchecked, and many such glasses soften or crystallise below 600 K.", "at_300_k_w_per_m_k": 0.137, "along_x_y_and_z_at_300_k_w_per_m_k": [0.131, 0.146, 0.135], "by_temperature_w_per_m_k": {"100 K": 0.13, "150 K": 0.134, "200 K": 0.136, "250 K": 0.137, "300 K": 0.137, "400 K": 0.138, "500 K": 0.138, "600 K": 0.138}}, "run_times": ["r²SCAN+rVV10 relaxation, perturbation theory and Allen–Feldman sums in our DFT code (100 atoms): 2,639 s on 16 vCPUs (AMD EPYC)."]}